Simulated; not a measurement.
{"formula": "MnCu3Zn6", "space_group": "P2_1/m", "property": "orbital make-up of the electronic states", "method": {"name": "r²SCAN, with Löwdin's projections of the states", "program": "our DFT code", "known_error": "In our tests on 61 crystals, our DFT code and VASP agreed within 0.05 eV on a centre and 1 point on a share nine times in ten, but another choice of orbitals often changes a share by 10 to 60% of itself, and typically moves a centre by 0.1 eV, or by 0.3 for an early metal's d and 0.7 for a metal's p."}, "notes": ["Our DFT code projects the states on free atoms' orbitals, made orthogonal by Löwdin's method, and our own script averages over energy, so counts and shares are approximate.", "A shell's centre is the mean energy of the middle 80% of its filled states, over all its element's atoms, and its marks are the means around their 10% and 90% points. Its count includes its share of the bonds, so a formally empty shell has one too.", "In our tests against measurement (in arXiv:1505.05245 and arXiv:2007.11150), r²SCAN put the d states of Zn and Cd 1.6 to 3.2 eV too high.", "Energies are from the Fermi level, and states are counted down to −12 eV, or −17 for Zn 3d. A shell may have gaps between its marks, so its centre is a mean and needn't be a level. Weight in a distant band can pull a mark far out, and the centre too.", "Densities of states are of both spins, and are converged to about 5%, except beside narrow peaks and in dips. Those at the Fermi level are averaged over about 0.1 eV, so beside a steep edge they take in its tail.", "The remaining notes are on the crystal's structure and ground state.", "r²SCAN can give a metal moments that are too large, or that the real one lacks, and can choose the wrong order."], "caution": "Some of these results are doubtful; see the notes after them.", "values": {"filled_shells": {"Mn 3d": {"electrons_per_atom": 5.7, "centre_eV": -3.29, "lower_mark_eV": -4.9, "upper_mark_eV": -1.2}, "Cu 3d": {"electrons_per_atom": 9.8, "centre_eV": -3.37, "lower_mark_eV": -4.4, "upper_mark_eV": -2.5}, "Zn 3d": {"electrons_per_atom": 10.0, "centre_eV": -7.79, "lower_mark_eV": -8.4, "upper_mark_eV": -7.2}}, "states_at_the_fermi_level_per_eV_per_atom": 0.27, "mean_states_per_eV_per_atom_in_ranges_from_the_fermi_level": {"−1.5 to 0 eV": 0.33, "−0.3 to 0 eV": 0.3, "0 to 0.3 eV": 0.24, "0 to 1.5 eV": 0.35}, "shares_at_the_fermi_level_percent": {"Mn 3d": 22, "Cu 3d": 8, "Zn 3d": 1, "the rest": 69}, "states_at_the_fermi_level_per_eV_per_atom_of_its_element": {"Mn 3d": 0.59, "Cu 3d": 0.07, "Zn 3d": 0.007}}, "structure": {"cell": {"a": 7.057, "b": 4.262, "c": 9.287, "beta": 110.61}, "sites": [["Mn", "2e", 0.1015, 0.25, 0.068], ["Cu", "2e", 0.2989, 0.25, 0.868], ["Cu", "2e", 0.7033, 0.25, 0.4648], ["Cu", "2e", 0.9028, 0.25, 0.2682], ["Zn", "2e", 0.1044, 0.25, 0.5697], ["Zn", "2e", 0.3003, 0.25, 0.3721], ["Zn", "2e", 0.5028, 0.25, 0.6683], ["Zn", "2e", 0.5113, 0.25, 0.1708], ["Zn", "2e", 0.6963, 0.25, 0.9732], ["Zn", "2e", 0.9084, 0.25, 0.7622]], "relaxed_in": "r²SCAN", "starting_structure": "a calculated one from the Alexandria database"}, "ground_state": {"method": "r²SCAN", "program": "our DFT code", "energy_above_hull_meV_per_atom": 37, "magnetic_order": "antiferromagnetic"}, "notes_on_the_results": {"notes": ["Within 1.5 eV of the Fermi level the density of states, per eV and atom and averaged over about 0.1 eV, is highest (0.60) at +1.30 eV. Within 1.5 eV of the Fermi level it is lowest (0.24) at +0.15 eV.", "The rest of the states lies in shells that aren't named, such as most elements' outer s, or in no orbital, as between the atoms. At the Fermi level it is so large that the named shells are a poor description. Most metals' empty p shells aren't projected on, so their neighbours' counts and shares take in part of that weight."]}, "run_times": {"this_property": ["Our DFT code, r²SCAN single point with density of states (40 atoms, 96 k-points, 640-point k-mesh for the density of states, spin-polarised): 3.7 min on 16 vCPUs (AMD EPYC)."]}}